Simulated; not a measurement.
{"formula": "La2InSb4", "space_group": "P-4m2", "property": "optical response and colour of a metal", "method": {"name": "r²SCAN+rVV10", "program": "dft", "known_error": "In our tests on 21 metals, its reflectance near 633 nm missed the measured one by 4 percentage points in the median, but by 19 to 28 in copper, TiN and AuAl₂, and in an earlier test by 38 in VN."}, "notes": ["The spectrum is that of independent particles, without local fields or spin–orbit coupling. The free electrons' damping isn't calculated, but taken as 0.1 eV. The transitions between bands are smeared by 0.1 eV, and their lifetimes, which would smooth peaks and dips, are left out.", "A reflectance is a flat surface's at normal incidence, and the colour is that of its mirror reflection in daylight. They and ε are means over polarisations. The film is free-standing and has that mean ε, and the sunlight is AM1.5G. The sphere is far smaller than the wavelength, and a value for a range is a mean over photon energy.", "r²SCAN+rVV10 misplaces the f levels of La, so the transitions from or to them are unreliable.", "The lowest plasmon is taken as the first energy at which ε₁ rises through zero with an ε₂ under 2, or under 5 if that zero is sharp. The strongest peak of energy loss can lie far higher. Over 8 eV ε₁ often grazes zero, so the plasmon can be many eV wide, and another zero could have counted. Its energy hasn't been tested against measurement."], "structure": {"cell": {"a": 4.411, "c": 11.042}, "sites": [["La", "2g", 0, 0.5, 0.2736], ["In", "1a", 0, 0, 0], ["Sb", "1c", 0.5, 0.5, 0.5], ["Sb", "1d", 0, 0, 0.5], ["Sb", "2g", 0, 0.5, 0.8321]], "relaxed_in": "r²SCAN+rVV10", "starting_structure": "a calculated one, made by putting other elements into a structure from the Materials Project or the Crystallography Open Database and relaxing it with the learned potential PET-OMat"}, "values": {"unscreened_plasma_energy_of_free_electrons_eV": 3.87, "least_unscreened_plasma_energy_over_polarisations_eV": 1.52, "polarisation_of_plasmon_and_onset": "across c", "lowest_plasmon_eV": 13.71, "interband_onset_eV": null, "reflectance_percent": {"450 nm": 49, "550 nm": 45, "633 nm": 41, "650 nm": 40}, "permittivity_at_633_nm": {"ε1": 11, "ε2": 13}, "interband_ε2": {"0.5 eV": 27, "0.75 eV": 21, "1 eV": 17, "1.25 eV": 9.7, "1.5 eV": 9.3, "2 eV": 13, "3 eV": 17, "5 eV": 8.7}, "colour_CIELAB": {"L*": 73, "a*": -3, "b*": -5, "C*": 5}, "sunlight_absorbed_by_an_opaque_piece_percent": 51, "daylight_through_a_10_nm_film_percent": 27, "width_of_hyperbolic_range_eV": 0.0, "absorption_of_a_small_sphere_in_water_um2_per_um3": {"400 to 700 nm": 11, "700 to 1350 nm": 7.5}, "mean_interband_ε2_from_800_to_2500_nm": 16}, "ground_state": {"method": "r²SCAN+rVV10", "program": "dft", "energy_above_hull_meV_per_atom": 18, "magnetic_order": "none"}, "notes_on_the_results": {"notes": ["The free electrons' plasma energy is 3.87 eV (4.6 across c and 1.5 along c). The plasmon is given for light polarised across c, where the crystal conducts best. That polarisation's ε₁ first rises through zero at 1.47 eV, but with an ε₂ of 9.9 that is too damped to count as a plasmon. The lowest zero that is sharp, or has little loss, is the plasmon at 13.71 eV.", "Up to 8 eV, the mean ε₂ of the transitions between bands has local peaks of 27 at 0.4 eV and 20 at 2.6 eV. For light polarised across c, the ε₂ of the transitions between bands is already over 1 at 0.3 eV, the lowest energy that is looked at, so no onset is given. A clear window, in which it stays under 1 just above the plasmon, is looked for only where the plasmon lies under 5 eV.", "At 633 nm, depending on the polarisation, it reflects 39% across c and 45% along c, a contrast of 7 points by the unrounded values.", "Between 0.5 and 5 eV, a small sphere of it in water absorbs with its most prominent peak at 1.46 eV, where its cross-section for each volume is 10 μm² per μm³ and ε is −0.21 + 9.9i for the polarisation that absorbs most. By 5 eV that cross-section has risen further, to 61. The sphere's plasmon needs ε₁ near −3.5 and a small ε₂.", "From 0.3 eV, the lowest energy that is looked at, to 1.46 eV, ε₁ is negative for one polarisation and positive for another, and that is the widest of several such stretches. But to count as hyperbolic it has to be larger in size than ε₂ in both, and no such range is 0.05 eV wide. Within that stretch it comes nearest at 0.55 eV, where ε is −46 + 46i across c and 14 + 14i along c."]}, "run_times": {"this_property": ["r²SCAN+rVV10 single point with independent-particle optics (7 atoms, 294 k-points, 147-point k-mesh for the optics, 132 bands, k·p interpolation between the k-points): 82 s on 4 vCPUs (AMD EPYC)."]}}